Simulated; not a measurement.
{"material": "amorphous B₂O₃ on GaN", "family": "amorphous insulators on GaN and silicon carbide", "design": {"channel": "GaN", "host": "B", "guest": null, "share": 0.2, "nitrogen": 0}, "what": "one cell of amorphous B₂O₃", "formula": "B52O78", "method": "Quenched from the melt with the learned potential PET-MAD, which also gave the vibrations, and relaxed with its cell in r²SCAN (our DFT code). The gap with vibrations is from one snapshot, so its difference from the gap at rest is noisy. A gap is at Γ. It passes over one filled level for every 20 anions, and up to as many empty ones that are spread over fewer than ten atoms. The optical permittivity is from r²SCAN in VASP.", "check_against_measurements": {"summary": "Barriers for holes were compared with 18 photoemission values from three groups, mostly of simple oxides on GaN. A change of insulator within one group's values was 0.63 eV off, against 1.03 eV for predicting no change, but among the metal oxides alone it was hardly better than predicting no change. Barriers for electrons failed the same check (1.6 eV off, no better than no change), and oxynitrides, the interface's own dipole and the other properties are unchecked.", "properties": {"barrier for holes": {"bar": "missed, with an error in a change of 0.63 eV, where 0.5 was allowed and predicting no change gives 1.03", "least_change_taken_as_resolved": "0.65 eV"}}, "failed": {"barrier for electrons": "an error in a change of 1.63 eV, against a bar of 0.50 and 1.60 for predicting no change"}}, "known_limit": "Against 12 measured cases on GaN and SiC, ten of this method's conduction edges were within about 0.8 eV, as often high as low. MgO's was about 3 eV too low, and that of an oxide of Al and Ti 1.5 eV too high. So a change in the barrier for electrons between insulators was no better than predicting none.", "caveats": ["By our own rule, a cell is partly crystallised if its cations' strongest Bragg peak is over half a perfect crystal's. Glassy ones have 0.15 to 0.4 of it, and some lie between.", "The hybrid's gaps of these glasses can miss those of real films by about 2 eV either way. Silica's is 9.9 eV against a measured 8.9 (Afanas'ev and Stesmans, 2000), and MgO's barriers on GaN are 2.3 eV for holes and 0.1 for electrons, against a measured 1.2 and 2.8 (Supardan and colleagues, 2019)."], "quench_ps": 13.8, "partly_crystallised": false, "density_g_cm3": 1.376, "optical_permittivity_zz": 1.817, "gap_ev": {"r2scan": 6.724, "hse06": 7.681, "dielectric_dependent_pbe0": 11.41, "dielectric_dependent_pbe0_with_vibrations": 11.098}, "cations": {"B": {"anions_around": 2.981, "median_bond_angstrom": 1.367}}, "largest_force_left_ev_angstrom": 0.051, "structure_from_learned_potential": {"lattice_angstrom": [[12.755, 0.0, 0.0], [0.0, 12.755, 0.0], [0.0, 0.0, 12.755]], "sites_fractional": [["B", 0.7448, 0.1137, 0.9304], ["B", 0.2814, 0.6453, 0.2737], ["B", 0.0664, 0.4914, 0.9191], ["O", 0.8057, 0.0634, 0.0027], ["O", 0.6331, 0.254, 0.5592], ["B", 0.5397, 0.7392, 0.7582], ["B", 0.7648, 0.5536, 0.9194], ["O", 0.2746, 0.6593, 0.005], ["B", 0.1696, 0.1408, 0.0038], ["O", 0.4125, 0.9906, 0.0528], ["O", 0.0118, 0.4755, 0.83], ["B", 0.9962, 0.5587, 0.2328], ["O", 0.879, 0.2349, 0.8366], ["O", 0.6369, 0.8872, 0.3957], ["B", 0.7201, 0.6564, 0.5393], ["O", 0.8212, 0.2101, 0.6804], ["B", 0.2748, 0.2925, 0.9585], ["O", 0.6274, 0.7104, 0.0277], ["O", 0.1564, 0.5502, 0.9145], ["O", 0.8922, 0.3888, 0.7216], ["O", 0.6367, 0.5919, 0.5267], ["O", 0.4578, 0.3548, 0.1258], ["B", 0.7366, 0.4919, 0.2709], ["B", 0.7194, 0.2707, 0.4964], ["B", 0.9987, 0.7585, 0.7338], ["O", 0.0578, 0.7743, 0.8216], ["O", 0.0684, 0.1296, 0.0338], ["B", 0.3509, 0.0694, 0.0175], ["O", 0.7236, 0.7535, 0.4911], ["B", 0.7248, 0.2593, 0.0366], ["O", 0.42, 0.23, 0.4451], ["O", 0.7762, 0.6994, 0.2364], ["B", 0.4113, 0.8851, 0.0658], ["O", 0.007, 0.0165, 0.698], ["O", 0.7085, 0.3637, 0.0303], ["O", 0.5231, 0.0141, 0.7445], ["B", 0.0158, 0.0584, 0.0945], ["O", 0.2751, 0.3446, 0.0531], ["O", 0.6839, 0.1975, 0.958], ["O", 0.1876, 0.6139, 0.3175], ["O", 0.0329, 0.449, 0.0127], ["O", 0.1097, 0.9034, 0.9459], ["B", 0.3724, 0.5766, 0.4215], ["B", 0.4024, 0.1853, 0.5404], ["O", 0.7553, 0.0898, 0.8246], ["O", 0.5941, 0.7318, 0.2054], ["B", 0.8242, 0.7953, 0.2363], ["B", 0.2945, 0.7286, 0.0844], ["B", 0.4445, 0.318, 0.2288], ["B", 0.5722, 0.7612, 0.1056], ["B", 0.6746, 0.6652, 0.232], ["B", 0.1882, 0.5543, 0.4086], ["B", 0.2037, 0.5797, 0.0062], ["O", 0.7699, 0.4708, 0.3683], ["O", 0.9394, 0.6704, 0.7204], ["O", 0.7894, 0.2154, 0.111], ["O", 0.3737, 0.6213, 0.3228], ["O", 0.9253, 0.0923, 0.1408], ["O", 0.461, 0.5688, 0.4791], ["O", 0.697, 0.6266, 0.878], ["B", 0.8435, 0.6905, 0.6741], ["O", 0.8267, 0.5028, 0.8501], ["O", 0.1942, 0.2245, 0.9402], ["B", 0.8391, 0.1229, 0.088], ["B", 0.9107, 0.4571, 0.8038], ["O", 0.5135, 0.7263, 0.667], ["O", 0.7685, 0.5364, 0.0256], ["O", 0.3465, 0.0656, 0.7269], ["B", 0.8161, 0.1639, 0.7793], ["B", 0.6347, 0.7903, 0.4409], ["O", 0.5056, 0.8402, 0.0864], ["B", 0.2765, 0.1025, 0.6565], ["B", 0.9459, 0.9333, 0.6726], ["O", 0.7401, 0.2034, 0.4149], ["O", 0.0475, 0.9581, 0.1103], ["O", 0.2802, 0.5379, 0.4612], ["O", 0.9893, 0.8355, 0.6584], ["O", 0.2837, 0.707, 0.1875], ["B", 0.8716, 0.2884, 0.7397], ["O", 0.0365, 0.464, 0.1992], ["B", 0.6132, 0.0019, 0.6901], ["O", 0.4018, 0.1497, 0.9691], ["B", 0.6283, 0.6946, 0.9232], ["B", 0.7107, 0.9352, 0.335], ["O", 0.7765, 0.4413, 0.1859], ["B", 0.4098, 0.2137, 0.8824], ["B", 0.1142, 0.0067, 0.7122], ["O", 0.8407, 0.9485, 0.6637], ["O", 0.3533, 0.3056, 0.886], ["B", 0.8275, 0.424, 0.4453], ["O", 0.3222, 0.8281, 0.0548], ["O", 0.9878, 0.6336, 0.1567], ["B", 0.5926, 0.1625, 0.5928], ["B", 0.9979, 0.5107, 0.4146], ["O", 0.1763, 0.5323, 0.0986], ["B", 0.676, 0.1256, 0.379], ["O", 0.7196, 0.0416, 0.3322], ["B", 0.5467, 0.6314, 0.4823], ["O", 0.664, 0.9087, 0.7019], ["O", 0.7809, 0.8846, 0.2729], ["O", 0.4838, 0.1546, 0.6057], ["O", 0.7784, 0.3566, 0.5114], ["B", 0.451, 0.0949, 0.7417], ["O", 0.5175, 0.2826, 0.2954], ["O", 0.5589, 0.7483, 0.8591], ["B", 0.1078, 0.8668, 0.8464], ["O", 0.5686, 0.1327, 0.3907], ["O", 0.9216, 0.8055, 0.1941], ["O", 0.9295, 0.4477, 0.4658], ["O", 0.9654, 0.5737, 0.3329], ["O", 0.0992, 0.5119, 0.4486], ["B", 0.5023, 0.2158, 0.3793], ["O", 0.6558, 0.5638, 0.2572], ["O", 0.245, 0.0713, 0.0368], ["O", 0.7847, 0.7741, 0.7087], ["B", 0.0827, 0.4787, 0.1031], ["O", 0.1728, 0.079, 0.662], ["O", 0.0597, 0.7773, 0.0733], ["B", 0.0723, 0.8795, 0.0432], ["O", 0.3344, 0.3149, 0.2337], ["B", 0.3483, 0.3429, 0.1284], ["O", 0.6495, 0.0772, 0.6209], ["O", 0.469, 0.1861, 0.7996], ["B", 0.752, 0.447, 0.0817], ["O", 0.3038, 0.1657, 0.5728], ["O", 0.8042, 0.6259, 0.5995], ["B", 0.9886, 0.7392, 0.145], ["B", 0.7644, 0.877, 0.6877], ["O", 0.5468, 0.7299, 0.4372], ["O", 0.1556, 0.9284, 0.772]]}, "structure_after_r2scan": {"lattice_angstrom": [[12.664, -0.21, 0.101], [-0.21, 13.03, 0.572], [0.101, 0.572, 13.264]], "sites_fractional": [["B", 0.7717, 0.1139, 0.9458], ["B", 0.2825, 0.6361, 0.2486], ["B", 0.0444, 0.514, 0.9011], ["O", 0.8512, 0.0757, 0.005], ["O", 0.6104, 0.2495, 0.55], ["B", 0.5229, 0.7123, 0.7729], ["B", 0.7478, 0.5277, 0.933], ["O", 0.2556, 0.6774, 0.9806], ["B", 0.2471, 0.1558, 0.0549], ["O", 0.4529, 0.9656, 0.0345], ["O", 0.9925, 0.4951, 0.8155], ["B", 0.9915, 0.5677, 0.2147], ["O", 0.8818, 0.2455, 0.8311], ["O", 0.6663, 0.875, 0.3917], ["B", 0.6863, 0.6595, 0.5799], ["O", 0.7933, 0.2294, 0.6957], ["B", 0.3714, 0.3085, 0.9847], ["O", 0.6423, 0.702, 0.0196], ["O", 0.1329, 0.5779, 0.8946], ["O", 0.8649, 0.4063, 0.7251], ["O", 0.6156, 0.5906, 0.5447], ["O", 0.4668, 0.2493, 0.1638], ["B", 0.731, 0.502, 0.2653], ["B", 0.7096, 0.2666, 0.5059], ["B", 0.9415, 0.7837, 0.7617], ["O", 0.0046, 0.8121, 0.8375], ["O", 0.1446, 0.1517, 0.0876], ["B", 0.3969, 0.0508, 0.0059], ["O", 0.7041, 0.7556, 0.5284], ["B", 0.7367, 0.2399, 0.0565], ["O", 0.4326, 0.1646, 0.4025], ["O", 0.7924, 0.7244, 0.2799], ["B", 0.4236, 0.8645, 0.0514], ["O", 0.9566, 0.0267, 0.6532], ["O", 0.6918, 0.3312, 0.0665], ["O", 0.4558, 0.0116, 0.7378], ["B", 0.0676, 0.0769, 0.1053], ["O", 0.4144, 0.3868, 0.0382], ["O", 0.7024, 0.182, 0.9803], ["O", 0.1875, 0.5972, 0.2909], ["O", 0.0079, 0.4695, 0.9939], ["O", 0.0897, 0.9381, 0.9303], ["B", 0.3713, 0.5736, 0.398], ["B", 0.3904, 0.1424, 0.497], ["O", 0.7658, 0.0936, 0.8445], ["O", 0.6448, 0.7628, 0.1795], ["B", 0.8565, 0.8111, 0.2679], ["B", 0.2874, 0.7299, 0.0605], ["B", 0.5232, 0.2996, 0.2359], ["B", 0.5925, 0.7542, 0.0916], ["B", 0.7067, 0.6914, 0.2294], ["B", 0.1855, 0.5407, 0.3842], ["B", 0.1848, 0.5969, 0.9817], ["O", 0.7578, 0.4886, 0.3634], ["O", 0.881, 0.6943, 0.7714], ["O", 0.8193, 0.2073, 0.1153], ["O", 0.3741, 0.623, 0.3018], ["O", 0.9714, 0.1106, 0.1347], ["O", 0.458, 0.5655, 0.4567], ["O", 0.6839, 0.6008, 0.8869], ["B", 0.7852, 0.7057, 0.7234], ["O", 0.8133, 0.4789, 0.8738], ["O", 0.2871, 0.2525, 0.0259], ["B", 0.881, 0.1294, 0.0868], ["B", 0.8903, 0.4628, 0.8061], ["O", 0.5035, 0.7126, 0.6833], ["O", 0.7424, 0.5061, 0.0355], ["O", 0.2882, 0.0699, 0.6888], ["B", 0.811, 0.1755, 0.7892], ["B", 0.6437, 0.7839, 0.4459], ["O", 0.497, 0.7937, 0.0768], ["B", 0.2369, 0.0813, 0.6006], ["B", 0.8895, 0.9435, 0.6643], ["O", 0.7578, 0.1893, 0.4606], ["O", 0.0822, 0.975, 0.0997], ["O", 0.2774, 0.5291, 0.4366], ["O", 0.9298, 0.8463, 0.674], ["O", 0.2848, 0.6897, 0.1576], ["B", 0.8514, 0.305, 0.7431], ["O", 0.0136, 0.4779, 0.1729], ["B", 0.559, 0.0095, 0.7108], ["O", 0.4374, 0.1141, 0.9277], ["B", 0.622, 0.671, 0.9275], ["B", 0.7592, 0.93, 0.373], ["O", 0.747, 0.4252, 0.2029], ["B", 0.4179, 0.1968, 0.8609], ["B", 0.0635, 0.0147, 0.6698], ["O", 0.7832, 0.9563, 0.6684], ["O", 0.414, 0.2938, 0.8933], ["B", 0.8105, 0.4296, 0.435], ["O", 0.3222, 0.8305, 0.0384], ["O", 0.9894, 0.6542, 0.1489], ["B", 0.5608, 0.164, 0.5947], ["B", 0.9919, 0.5015, 0.3946], ["O", 0.1603, 0.5373, 0.07], ["B", 0.7123, 0.1045, 0.4241], ["O", 0.7746, 0.0272, 0.4017], ["B", 0.5443, 0.6256, 0.4735], ["O", 0.6104, 0.9213, 0.7373], ["O", 0.8426, 0.8941, 0.3215], ["O", 0.4528, 0.1473, 0.5808], ["O", 0.7539, 0.362, 0.4999], ["B", 0.3887, 0.0923, 0.7192], ["O", 0.5742, 0.2572, 0.3156], ["O", 0.5397, 0.7113, 0.8705], ["B", 0.0634, 0.9028, 0.8402], ["O", 0.6043, 0.0977, 0.4091], ["O", 0.9402, 0.8193, 0.2013], ["O", 0.9167, 0.4434, 0.45], ["O", 0.965, 0.5675, 0.3136], ["O", 0.0944, 0.4956, 0.4253], ["B", 0.5375, 0.1723, 0.3765], ["O", 0.6825, 0.5895, 0.2283], ["O", 0.3041, 0.0688, 0.0548], ["O", 0.726, 0.7883, 0.7437], ["B", 0.0607, 0.4921, 0.0789], ["O", 0.1309, 0.0599, 0.5974], ["O", 0.0537, 0.8033, 0.0608], ["B", 0.0743, 0.9052, 0.0305], ["O", 0.5132, 0.4028, 0.1984], ["B", 0.4589, 0.3528, 0.1245], ["O", 0.6099, 0.0918, 0.6553], ["O", 0.4051, 0.1849, 0.762], ["B", 0.7289, 0.4217, 0.1024], ["O", 0.2867, 0.115, 0.5099], ["O", 0.7477, 0.6351, 0.6621], ["B", 0.9934, 0.7589, 0.1406], ["B", 0.7081, 0.8889, 0.7137], ["O", 0.5611, 0.7212, 0.4208], ["O", 0.0974, 0.9617, 0.7552]]}, "run_times": ["r²SCAN and HSE06 on the channel's crystal in our DFT code (4 atoms): 11 s on 16 vCPUs (Intel Xeon).", "melt, quench and vibrations of the glass with PET-MAD, 6 runs (130 atoms): 1,594 to 1,760 s each on 4 vCPUs (Intel Xeon).", "r²SCAN relaxation of the glass in our DFT code, 6 runs (130 atoms): 505 to 1,236 s each on 16 vCPUs (AMD EPYC, Intel Xeon).", "levels of the glass in our DFT code, once with HSE06 and twice with dielectric-dependent PBE0, 6 runs (130 atoms): 222 to 370 s each on 16 vCPUs (AMD EPYC, Intel Xeon).", "melt and quench of the insulator on the channel with PET-MAD, 10 runs (317 atoms): 855 to 2,147 s each on 16 vCPUs (AMD EPYC, Intel Xeon).", "r²SCAN relaxation of the stack in our DFT code, 10 runs (407 atoms): 371 to 999 s each on 16 vCPUs (AMD EPYC, Intel Xeon)."]}